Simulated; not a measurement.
{"formula": "La2MgVO6", "space_group": "R-3", "property": "band gap", "method": {"name": "HSE06, without phonons or spin–orbit coupling", "program": "dft", "known_error": "In our tests on seven magnetic oxides of Ti or V, HSE06's gap was 0.9 to 2.2 eV wider than the measured one."}, "notes": ["The least direct gap is taken within one spin.", "HSE06's band edges were sought on its k-mesh, at points where the ground state's bands lie at or near their edges, and where its own levels pointed to a narrower gap. So a place that symmetry doesn't fix is usually taken from those bands, and is only rough.", "Excitations within a partly filled d shell can absorb light far below this gap.", "Coordinates of k are in the reciprocal axes of the conventional cell.", "The remaining notes are on the crystal's structure and ground state.", "r²SCAN+U can choose the wrong magnetic order, or give one to a crystal that really has none.", "A U can give moments to a compound with one d electron that really has none, as it does the metal SrVO₃, and VO₂, whose ions really pair."], "structure": {"cell": {"a": 5.574, "c": 13.274}, "sites": [["La", "6c", 0, 0, 0.2503], ["Mg", "3a", 0, 0, 0], ["V", "3b", 0, 0, 0.5], ["O", "18f", 0.01, 0.4384, 0.2475]], "relaxed_in": "r²SCAN+U (U = 1 eV on V)", "starting_structure": "a calculated one from the Materials Project"}, "values": {"band_gap_eV": 2.8, "gap_type": "indirect", "valence_top_at": "near k = (0.25, 0.5, 0.5)", "conduction_bottom_at": "zone-boundary point k = (0.5, 0, 0.5)", "least_direct_gap_eV": 2.9, "least_direct_gap_at": "near k = (0.33, 0.17, 0.52)", "sizes_of_the_largest_moments_within_atomic_spheres_μB": {"V": 0.78}}, "ground_state": {"method": "r²SCAN+U", "program": "dft", "energy_above_hull_meV_per_atom": 0, "band_gap_eV": 1.19, "magnetic_order": "ferromagnetic"}, "notes_on_the_results": {"notes": ["Both edges belong to the majority spin."]}, "run_times": {"this_property": ["HSE06 single point with band energies (10 atoms, 4×4×4 k-mesh, bands at 2 k-points, spin-polarised): 19 s on 16 vCPUs (AMD EPYC)."]}}